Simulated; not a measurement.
{"material": "amorphous SiO₂/largely crystalline HfO₂ with an oxide layer of 50% Be and 50% C, at 3.6×10¹⁴ cations/cm²", "family": "thinner and thicker dipole layers between amorphous silica and largely crystalline hafnia", "design": {"dopant": "Be", "codopant": "C", "share": 50, "cations": 4}, "added_cations_1e14_per_cm2": {"Be": 1.81, "C": 1.81}, "method": "Learned potentials made this structure. NEP89 quenched the two films, and PET-MAD relaxed them, and then, with every mass set to 25 u, melted the middle of the stack at 5000 K, held it at 3200 K for 4.5 ps, cooled it to 1400 K in 9 ps and then to 100 K, and relaxed it. r²SCAN at 500 eV (PAW, Γ point, dipole correction) then relaxed it for up to 12 steps, towards 0.12 eV/Å. Atoms tagged 0 stayed where the potentials put them, and those tagged 2 moved as one body. The undoped stacks' and crystalline oxides' values were calculated beforehand in the DFT code, with the same PAW files. A threshold shift is the vacuum step of a blank, which is the same stack with a layer of HfO₂, less this stack's. In trials with C alone, at eight cations a cell, no chain of bonds joined the silica to the hafnia in 12 of 16 cells. The shift of such a cell is that of two separate faces with the oxide between them, and not of a bonded gate stack. About half of the carbon was free CO₂. The blank's layer has as many cations as this one. What HSE06 adds to the blank is taken from a blank with eight. No cell was tested for whether bonds still join the silica to the hafnia.", "check_against_measurements": "At this dose the method failed its check. With La, Al and Y, mean shifts from the blank were 0.165 V off, where predicting no shift gives 0.166, though the three came out in the measured order. From the stack with no layer, which wasn't the check's zero, they were 0.05 V off. The measured values were interpolated or scaled from other doses, and the other elements and quantities are unchecked at this one. No measured shift was compared for Be. No measured shift was compared for C.", "limits": "There is no silicon channel, gate metal or fixed charge, and the layer was put at the interface by hand. The potentials have no explicit long-range electrostatics. PET-MAD's energies favour large dipoles more than r²SCAN's do, so it probably exaggerates differences between layers. The slab's free faces can set its gap. The melt's height is fixed by an assumed volume for each oxide, which the added thickness mostly repeats.", "note": "This is one small glass. Its step scatters from glass to glass by 0.6 to 1.2 V, depending on the layer, so only the mean of many is a prediction. A state's shares are as the DFT code divides it among the atoms, and another division would give other shares.", "zero_of_the_shifts": "The blank only adds HfO₂ to HfO₂, which should shift nothing, yet its vacuum step lies 0.21 ± 0.05 V from that of the stack with no layer, for an unknown cause. So the zero of these shifts is unsure by about that much, and those from the blank were mostly more negative than the measured ones. This layer's mean shift is negative from the blank and positive from the stack with no layer, so the calculation doesn't show which way it moves a threshold.", "threshold_shift_of_all_cells_V": {"mean": -0.078, "standard_error": 0.097, "cells": 120, "mean_from_the_stack_with_no_layer": 0.145}, "r2SCAN": {"vacuum_step_hafnia_less_silica_eV": -2.289, "slab_gap_eV": 3.597, "highest_filled_state_shares": {"O": 0.94, "Si": 0.03, "Hf": 0.0, "Be": 0.02, "C": 0.0}, "lowest_empty_state_shares": {"O": 0.41, "Si": 0.0, "Hf": 0.59, "Be": 0.0, "C": 0.0}, "threshold_shift_V": 0.96, "largest_force_left_eV_per_angstrom": 1.09, "dopants": {"Be": {"effective_coordination_number": 3.26, "oxygen_bond_angstrom": 1.577, "share_of_its_oxygens_on_Si": 0.8, "share_of_its_oxygens_on_Hf": 0.4}, "C": {"effective_coordination_number": 1.98, "oxygen_bond_angstrom": 1.156, "share_of_its_oxygens_on_Si": 0.0, "share_of_its_oxygens_on_Hf": 0.5}}, "Si_O_Si_bridges": 44, "oxygens_on_one_Si": 8, "O_O_bonds": 0}, "structure_from_the_learned_potentials": {"cell_angstrom": [10.5, 10.5, 28.0], "elements": "O Si O O Si O O O Si O O O Si Si O O Si O O Si Si Si O O O O O O O Si Si O O Si O Si Si O Si O O O O O O O Si O O Si O Si O Si O Si O O O Si O O O Si O O Si Si O O O O O O Hf O O Hf O Hf O Hf O O Hf O O O O O O Hf O O Hf Hf O O Hf O Hf O O O O O O Hf Hf Hf O Hf O Hf Hf O Hf O O O O Hf O O O Hf Hf O O Hf O O O Hf O O Hf O O O Hf O O O O O Be C Be O O O C O", "tags": "1110100111100111100000000110110111001101000010001111101001101001000010112221222212112121221121211111221121111122211211221122122112221211122212211111111111", "positions_angstrom": [[0.234, 8.715, 12.678], [9.506, 9.585, 12.186], [5.974, 6.198, 9.258], [5.727, 4.44, 7.483], [2.687, 8.113, 11.122], [9.86, 3.636, 6.083], [4.069, 10.345, 7.822], [7.363, 7.907, 10.591], [9.195, 0.497, 14.547], [6.948, 3.95, 9.907], [5.822, 8.444, 13.141], [3.89, 1.062, 5.48], [5.192, 7.603, 6.268], [6.009, 1.239, 11.141], [0.925, 4.887, 10.232], [3.263, 5.676, 9.204], [1.679, 6.036, 9.383], [2.062, 2.992, 5.832], [9.553, 6.292, 6.241], [6.739, 4.906, 8.641], [4.602, 10.347, 6.277], [10.162, 10.208, 6.709], [0.714, 2.523, 8.02], [4.682, 3.587, 5.395], [3.867, 2.398, 7.738], [8.086, 8.982, 12.772], [0.931, 3.79, 12.713], [0.279, 1.008, 5.912], [8.961, 2.334, 9.341], [8.435, 8.618, 9.553], [3.622, 2.554, 6.118], [1.577, 7.472, 10.136], [4.946, 1.724, 12.205], [6.712, 8.76, 11.839], [6.201, 0.14, 6.444], [4.479, 6.776, 9.111], [0.811, 7.277, 13.114], [0.6, 1.221, 10.426], [4.22, 1.172, 8.764], [3.068, 1.251, 9.855], [7.399, 4.626, 5.507], [4.439, 8.884, 5.57], [8.222, 4.952, 7.954], [5.248, 6.187, 5.473], [5.595, 1.427, 9.556], [1.017, 6.368, 7.949], [5.783, 4.693, 5.891], [9.318, 7.638, 8.577], [10.458, 6.157, 12.32], [0.144, 4.675, 11.672], [2.4, 9.692, 11.203], [2.057, 0.757, 10.974], [9.602, 0.503, 12.946], [8.778, 4.847, 6.408], [6.254, 10.147, 11.208], [7.301, 9.563, 6.947], [8.658, 9.953, 6.168], [10.243, 1.572, 15.16], [2.382, 7.393, 12.577], [10.303, 7.266, 7.333], [7.427, 1.98, 11.432], [10.142, 0.188, 8.263], [4.367, 7.405, 7.638], [8.171, 3.094, 10.538], [7.586, 9.566, 8.55], [0.325, 8.695, 6.679], [10.347, 1.604, 9.031], [0.586, 2.57, 6.404], [9.185, 4.043, 11.342], [6.732, 8.081, 6.545], [9.352, 9.514, 10.576], [4.148, 7.788, 10.397], [8.78, 9.4, 20.59], [5.28, 6.678, 20.789], [1.781, 8.152, 22.175], [8.739, 5.67, 16.91], [3.522, 1.756, 22.599], [0.027, 0.315, 21.069], [5.274, 4.148, 20.593], [0.027, 5.564, 21.076], [0.592, 7.104, 14.708], [5.282, 8.151, 22.18], [3.545, 4.848, 18.928], [10.358, 3.053, 18.213], [7.028, 0.314, 21.076], [4.967, 7.575, 17.75], [7.026, 1.753, 22.604], [6.948, 5.36, 18.936], [0.03, 9.447, 22.542], [1.778, 6.677, 20.787], [2.504, 8.009, 16.762], [10.443, 6.719, 16.539], [1.777, 1.428, 20.783], [10.457, 8.292, 17.832], [8.774, 2.9, 22.18], [1.68, 9.426, 18.403], [3.58, 10.074, 18.846], [5.997, 10.028, 16.463], [4.047, 3.24, 15.884], [9.055, 9.438, 15.114], [1.775, 2.899, 22.176], [7.034, 9.447, 22.552], [7.598, 0.853, 14.747], [7.443, 8.187, 18.13], [3.53, 7.007, 22.599], [8.823, 0.724, 17.195], [2.16, 2.857, 16.988], [5.44, 9.352, 18.383], [6.75, 1.457, 16.597], [0.367, 1.502, 17.013], [0.027, 1.752, 22.6], [3.528, 5.564, 21.074], [8.779, 6.678, 20.788], [7.026, 9.124, 14.722], [1.658, 4.301, 18.351], [8.777, 1.43, 20.787], [5.393, 3.898, 18.53], [0.145, 0.167, 18.952], [3.532, 9.45, 22.551], [0.032, 7.005, 22.603], [7.058, 5.209, 13.144], [8.776, 9.645, 18.416], [5.286, 9.398, 20.594], [5.278, 1.426, 20.79], [6.987, 0.146, 18.961], [8.781, 8.151, 22.177], [7.027, 5.563, 21.077], [10.489, 5.46, 19.01], [1.422, 5.55, 16.858], [3.527, 0.314, 21.073], [7.018, 4.196, 22.554], [1.784, 9.399, 20.59], [1.67, 0.043, 16.85], [5.274, 2.902, 22.179], [4.821, 2.244, 17.616], [4.838, 5.091, 13.8], [6.56, 6.569, 17.175], [8.769, 4.15, 20.596], [7.032, 7.004, 22.605], [1.775, 4.148, 20.593], [8.804, 4.32, 18.453], [0.02, 4.196, 22.55], [3.523, 4.199, 22.551], [5.618, 2.361, 15.249], [6.977, 7.346, 15.45], [3.105, 2.79, 14.161], [1.802, 2.746, 13.242], [3.062, 8.409, 15.812], [3.725, 1.904, 12.993], [5.222, 4.836, 16.746], [7.318, 3.029, 17.868], [3.616, 8.795, 14.893], [5.952, 5.156, 13.468], [2.299, 1.491, 12.395]]}, "structure_after_r2SCAN": {"cell_angstrom": [10.5, 10.5, 28.0], "elements": "O Si O O Si O O O Si O O O Si Si O O Si O O Si Si Si O O O O O O O Si Si O O Si O Si Si O Si O O O O O O O Si O O Si O Si O Si O Si O O O Si O O O Si O O Si Si O O O O O O Hf O O Hf O Hf O Hf O O Hf O O O O O O Hf O O Hf Hf O O Hf O Hf O O O O O O Hf Hf Hf O Hf O Hf Hf O Hf O O O O Hf O O O Hf Hf O O Hf O O O Hf O O Hf O O O Hf O O O O O Be C Be O O O C O", "tags": "1110100111100111100000000110110111001101000010001111101001101001000010112221222212112121221121211111221121111122211211221122122112221211122212211111111111", "positions_angstrom": [[-0.0, 8.392, 12.577], [9.712, 9.648, 12.028], [5.987, 6.21, 9.278], [5.727, 4.44, 7.483], [2.635, 8.109, 11.041], [9.86, 3.636, 6.083], [4.069, 10.345, 7.822], [7.441, 8.085, 10.671], [9.937, 0.73, 14.296], [6.986, 3.956, 9.921], [6.244, 8.381, 13.269], [3.89, 1.062, 5.48], [5.192, 7.603, 6.268], [5.966, 1.321, 11.092], [0.987, 4.762, 10.243], [3.277, 5.658, 9.2], [1.673, 5.949, 9.377], [2.062, 2.992, 5.832], [9.553, 6.292, 6.241], [6.739, 4.906, 8.641], [4.602, 10.347, 6.277], [10.162, 10.208, 6.709], [0.714, 2.523, 8.02], [4.682, 3.587, 5.395], [3.867, 2.398, 7.738], [8.157, 9.643, 12.598], [1.016, 3.441, 12.691], [0.279, 1.008, 5.912], [8.954, 2.329, 9.292], [8.496, 8.663, 9.53], [3.622, 2.554, 6.118], [1.515, 7.358, 10.163], [4.978, 2.106, 12.058], [6.784, 8.973, 11.873], [6.201, 0.14, 6.444], [4.479, 6.776, 9.111], [0.915, 7.165, 13.088], [0.66, 1.315, 10.398], [4.22, 1.172, 8.764], [3.142, 1.195, 9.918], [7.399, 4.626, 5.507], [4.439, 8.884, 5.57], [8.222, 4.952, 7.954], [5.248, 6.187, 5.473], [5.635, 1.416, 9.486], [1.017, 6.368, 7.949], [5.783, 4.693, 5.891], [9.318, 7.638, 8.577], [10.692, 5.866, 12.49], [0.279, 4.434, 11.719], [2.175, 9.645, 11.093], [2.06, 0.759, 10.997], [10.248, 0.514, 12.691], [8.778, 4.847, 6.408], [5.899, 10.203, 11.362], [7.301, 9.563, 6.947], [8.658, 9.953, 6.168], [11.302, 1.625, 14.726], [2.448, 7.445, 12.533], [10.303, 7.266, 7.333], [7.479, 1.873, 11.351], [10.142, 0.188, 8.263], [4.367, 7.405, 7.638], [8.202, 3.062, 10.525], [7.586, 9.566, 8.55], [0.325, 8.695, 6.679], [10.347, 1.604, 9.031], [0.586, 2.57, 6.404], [9.252, 3.937, 11.371], [6.732, 8.081, 6.545], [9.526, 9.541, 10.439], [4.103, 7.826, 10.345], [9.691, 9.441, 20.328], [6.192, 6.718, 20.527], [2.693, 8.192, 21.913], [9.562, 5.652, 16.725], [4.434, 1.797, 22.336], [0.938, 0.356, 20.806], [6.185, 4.189, 20.33], [0.939, 5.605, 20.813], [0.955, 7.153, 14.704], [6.194, 8.192, 21.917], [4.416, 4.953, 18.679], [11.222, 3.105, 17.973], [7.94, 0.354, 20.814], [5.886, 7.673, 17.522], [7.938, 1.794, 22.342], [7.832, 5.411, 18.703], [0.942, 9.488, 22.28], [2.69, 6.718, 20.525], [3.31, 8.196, 16.234], [11.29, 6.681, 16.574], [2.688, 1.468, 20.521], [11.386, 8.362, 17.687], [9.686, 2.941, 21.918], [2.603, 9.511, 18.119], [4.494, 10.174, 18.594], [6.801, 10.21, 16.192], [4.558, 3.329, 15.54], [9.598, 9.705, 14.84], [2.686, 2.94, 21.914], [7.945, 9.488, 22.29], [8.555, 1.53, 14.587], [8.385, 8.308, 17.735], [4.441, 7.048, 22.336], [9.846, 0.789, 16.896], [2.991, 2.864, 16.874], [6.344, 9.443, 18.128], [7.384, 1.711, 16.187], [1.234, 1.558, 16.751], [0.938, 1.793, 22.338], [4.44, 5.605, 20.812], [9.691, 6.718, 20.526], [7.66, 9.101, 14.633], [2.528, 4.354, 18.13], [9.689, 1.471, 20.524], [6.205, 4.021, 18.22], [1.099, 0.26, 18.698], [4.444, 9.49, 22.288], [0.943, 7.046, 22.341], [6.725, 5.36, 12.64], [9.687, 9.75, 18.141], [6.197, 9.439, 20.332], [6.19, 1.467, 20.528], [7.919, 0.2, 18.718], [9.693, 8.192, 21.914], [7.939, 5.604, 20.815], [11.361, 5.548, 18.7], [2.379, 5.564, 16.61], [4.439, 0.354, 20.811], [7.929, 4.236, 22.291], [2.696, 9.439, 20.327], [2.553, 0.128, 16.571], [6.186, 2.942, 21.916], [5.594, 2.404, 17.316], [4.85, 5.086, 13.975], [7.456, 6.602, 16.911], [9.68, 4.191, 20.333], [7.943, 7.044, 22.342], [2.686, 4.189, 20.331], [9.618, 4.286, 18.206], [0.931, 4.236, 22.287], [4.435, 4.239, 22.288], [6.067, 2.387, 14.855], [7.868, 7.289, 15.142], [3.297, 2.731, 14.202], [1.678, 2.356, 13.552], [3.542, 8.789, 15.248], [3.75, 2.04, 12.863], [6.156, 4.988, 16.49], [8.146, 3.076, 17.543], [3.808, 9.317, 14.275], [5.805, 5.22, 13.295], [2.417, 1.326, 12.462]]}, "run_times": ["melt and quench of 2 cells with the learned potential PET-MAD, 64 runs (154 atoms): 2,190 to 4,213 s each on 4 vCPUs (AMD EPYC, Intel Xeon).", "r²SCAN relaxation, 121 runs (154 atoms): 111 to 4,008 s each on 16 vCPUs (AMD EPYC, Intel Xeon).", "HSE06 single point, 4 runs (154 atoms): 328 to 388 s each on 16 vCPUs (AMD EPYC)."]}